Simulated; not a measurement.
{"material": "amorphous Si₀.₉Hf₀.₁O₂ on SiGe", "family": "amorphous insulators on silicon, germanium and other cubic channels", "design": {"channel": "SiGe", "host": "Si", "guest": "Hf", "share": 0.1, "nitrogen": 0}, "what": "one cell of amorphous Si₀.₉Hf₀.₁O₂", "formula": "Hf4O76Si34", "method": "Quenched from the melt with the learned potential PET-MAD, which also gave the vibrations, and relaxed with its cell in r²SCAN (our DFT code). The gap with vibrations is from one snapshot, so its difference from the gap at rest is noisy. A gap is at Γ. It passes over one filled level for every 20 anions, and up to as many empty ones that are spread over fewer than ten atoms. The optical permittivity is from r²SCAN in VASP.", "check_against_measurements": {"summary": "This method failed its check, against internal photoemission from one group on 12 channels and photoemission from seven groups on silicon. Between channels, a change in the insulator's conduction edge over the channel's valence edge was 0.68 eV off (root mean square), where 0.5 was allowed and predicting no change gives 0.70. A change of insulator was 0.69 eV off for electrons, against 0.64, and 0.87 for holes, against 0.92. Without silica, both were about twice as far off as predicting no change. Against internal photoemission, the conduction edges of insulators other than silica lay 0.5 eV too low on silicon, on average, and 0.5 eV too high on germanium. Barriers for holes were 0.7 eV too high on average, and Al₂O₃'s and HfO₂'s on silicon 0.9 to 2.3 eV too high. Nine of the alloy channels weren't compared, SiGe among them. The channel's gap, which the barrier for electrons subtracts, is unchecked, as are the density, the permittivity and the bonds.", "properties": {}}, "caveats": ["By our own rule, a cell is partly crystallised if its cations' strongest Bragg peak is over half a perfect crystal's. Glassy ones have 0.15 to 0.4 of it, and some lie between.", "The hybrid's gaps of these glasses can miss those of real films by about 2 eV either way. Silica's is 9.9 eV against a measured 8.9 (Afanas'ev and Stesmans, 2000)."], "quench_ps": 13.8, "partly_crystallised": false, "density_g_cm3": 2.73, "optical_permittivity_zz": 2.255, "gap_ev": {"r2scan": 5.894, "hse06": 7.043, "dielectric_dependent_pbe0": 9.823, "dielectric_dependent_pbe0_with_vibrations": 8.856}, "cations": {"Hf": {"anions_around": 5.0, "median_bond_angstrom": 1.981}, "Si": {"anions_around": 3.971, "median_bond_angstrom": 1.62}}, "largest_force_left_ev_angstrom": 0.055, "structure_from_learned_potential": {"lattice_angstrom": [[12.041, 0.0, 0.0], [0.0, 12.041, 0.0], [0.0, 0.0, 12.041]], "sites_fractional": [["Si", 0.9343, 0.3555, 0.5083], ["O", 0.4806, 0.4399, 0.0685], ["O", 0.2533, 0.2541, 0.1491], ["O", 0.2921, 0.3488, 0.3535], ["O", 0.3474, 0.2487, 0.5407], ["O", 0.9184, 0.8636, 0.4956], ["Si", 0.9285, 0.3766, 0.262], ["Hf", 0.3519, 0.5157, 0.9836], ["O", 0.4258, 0.4417, 0.4983], ["Si", 0.6851, 0.0301, 0.4302], ["O", 0.15, 0.5704, 0.695], ["O", 0.9747, 0.1553, 0.8943], ["Si", 0.1016, 0.1094, 0.9108], ["O", 0.3412, 0.845, 0.0969], ["O", 0.1371, 0.0959, 0.0382], ["O", 0.71, 0.4991, 0.788], ["O", 0.5381, 0.5252, 0.6613], ["Si", 0.3652, 0.8067, 0.9725], ["O", 0.8142, 0.3097, 0.5451], ["O", 0.2856, 0.7251, 0.4318], ["Si", 0.5342, 0.4284, 0.5712], ["Si", 0.8568, 0.2014, 0.849], ["O", 0.5016, 0.8982, 0.7465], ["O", 0.826, 0.7077, 0.7758], ["Si", 0.5855, 0.5508, 0.7837], ["Si", 0.0935, 0.688, 0.7259], ["O", 0.0498, 0.3925, 0.2156], ["O", 0.97, 0.077, 0.3843], ["O", 0.1759, 0.79, 0.75], ["O", 0.2617, 0.5084, 0.1085], ["O", 0.3366, 0.9348, 0.5037], ["O", 0.621, 0.1384, 0.4701], ["O", 0.2638, 0.4092, 0.8986], ["O", 0.9961, 0.4432, 0.5914], ["Si", 0.2207, 0.9746, 0.557], ["Si", 0.4186, 0.2311, 0.6515], ["O", 0.6384, 0.457, 0.485], ["O", 0.9133, 0.421, 0.39], ["O", 0.5625, 0.2663, 0.9498], ["Si", 0.1856, 0.6946, 0.3411], ["Si", 0.2372, 0.3123, 0.8123], ["O", 0.5152, 0.4756, 0.8724], ["Si", 0.2931, 0.8881, 0.2137], ["O", 0.7547, 0.151, 0.9242], ["O", 0.5452, 0.0677, 0.8784], ["O", 0.6689, 0.682, 0.4505], ["Si", 0.6223, 0.1452, 0.9566], ["Hf", 0.2106, 0.4103, 0.2248], ["O", 0.1725, 0.0874, 0.4982], ["O", 0.0934, 0.1537, 0.2395], ["Hf", 0.7506, 0.0118, 0.1501], ["Si", 0.8012, 0.736, 0.0964], ["Si", 0.0334, 0.7912, 0.5093], ["Si", 0.666, 0.5596, 0.4103], ["O", 0.1928, 0.5687, 0.3045], ["Si", 0.7807, 0.5637, 0.1866], ["O", 0.6888, 0.8561, 0.8388], ["O", 0.3583, 0.2956, 0.7506], ["Si", 0.0421, 0.1209, 0.4905], ["Si", 0.6142, 0.7931, 0.5141], ["Si", 0.2063, 0.9129, 0.7967], ["O", 0.5459, 0.3007, 0.6252], ["Si", 0.374, 0.8259, 0.4342], ["O", 0.906, 0.0548, 0.1667], ["O", 0.7909, 0.0434, 0.521], ["O", 0.893, 0.2465, 0.2608], ["O", 0.2409, 0.9864, 0.6891], ["O", 0.6973, 0.4254, 0.9898], ["O", 0.6284, 0.0925, 0.0786], ["O", 0.4993, 0.8242, 0.9535], ["O", 0.6407, 0.9052, 0.4498], ["O", 0.8802, 0.7476, 0.9883], ["O", 0.716, 0.6265, 0.0838], ["O", 0.8523, 0.337, 0.8627], ["O", 0.859, 0.6742, 0.2068], ["O", 0.8737, 0.5434, 0.9199], ["Si", 0.7638, 0.8183, 0.7332], ["O", 0.2593, 0.0192, 0.2006], ["O", 0.5651, 0.6812, 0.8036], ["Si", 0.1235, 0.451, 0.6377], ["O", 0.3411, 0.6771, 0.948], ["O", 0.7186, 0.0333, 0.3032], ["O", 0.0142, 0.719, 0.6216], ["O", 0.8485, 0.9142, 0.6952], ["O", 0.0245, 0.254, 0.4956], ["O", 0.1085, 0.9859, 0.8544], ["O", 0.8309, 0.1763, 0.7222], ["O", 0.1307, 0.8793, 0.5319], ["O", 0.6452, 0.0631, 0.6892], ["O", 0.6876, 0.5382, 0.2854], ["O", 0.6792, 0.7878, 0.6307], ["O", 0.1415, 0.3535, 0.7273], ["Si", 0.901, 0.6687, 0.8811], ["Si", 0.5602, 0.8137, 0.8366], ["O", 0.0652, 0.716, 0.4048], ["O", 0.303, 0.8913, 0.8872], ["O", 0.4397, 0.1049, 0.6841], ["O", 0.4834, 0.7745, 0.4997], ["Si", 0.9653, 0.1312, 0.2594], ["O", 0.7447, 0.8522, 0.1216], ["Si", 0.196, 0.1341, 0.1544], ["Si", 0.5326, 0.031, 0.7495], ["Si", 0.7857, 0.4481, 0.89], ["Hf", 0.7149, 0.1883, 0.6041], ["O", 0.1918, 0.1944, 0.8565], ["O", 0.3924, 0.8709, 0.3076], ["O", 0.8443, 0.4482, 0.1818], ["O", 0.9879, 0.0539, 0.596], ["Si", 0.8891, 0.9663, 0.5782], ["O", 0.213, 0.431, 0.5404], ["O", 0.1959, 0.7998, 0.2512], ["Si", 0.566, 0.3968, 0.9783], ["Si", 0.3129, 0.366, 0.4801], ["O", 0.0269, 0.6736, 0.8416]]}, "structure_after_r2scan": {"lattice_angstrom": [[12.249, 0.227, -0.368], [0.227, 11.649, 0.19], [-0.368, 0.19, 12.317]], "sites_fractional": [["Si", 0.9189, 0.3649, 0.5123], ["O", 0.4942, 0.4078, 0.0501], ["O", 0.2365, 0.2583, 0.1535], ["O", 0.2826, 0.3562, 0.3589], ["O", 0.3336, 0.2591, 0.5486], ["O", 0.9166, 0.8653, 0.4967], ["Si", 0.9288, 0.3772, 0.2684], ["Hf", 0.3578, 0.498, 0.9913], ["O", 0.3908, 0.466, 0.5143], ["Si", 0.6755, 0.036, 0.4293], ["O", 0.1498, 0.5608, 0.6994], ["O", 0.987, 0.1545, 0.8703], ["Si", 0.1107, 0.1077, 0.9051], ["O", 0.3603, 0.8317, 0.1064], ["O", 0.1294, 0.1009, 0.035], ["O", 0.7095, 0.5032, 0.786], ["O", 0.5421, 0.5404, 0.651], ["Si", 0.3855, 0.7982, 0.9839], ["O", 0.7955, 0.3343, 0.5387], ["O", 0.2825, 0.7251, 0.4322], ["Si", 0.5122, 0.4468, 0.5641], ["Si", 0.863, 0.1944, 0.8325], ["O", 0.5033, 0.9024, 0.746], ["O", 0.8314, 0.7027, 0.7778], ["Si", 0.5843, 0.5539, 0.7765], ["Si", 0.0949, 0.6819, 0.7317], ["O", 0.0434, 0.4007, 0.2216], ["O", 0.9854, 0.0703, 0.3968], ["O", 0.1807, 0.7778, 0.7632], ["O", 0.2825, 0.5014, 0.118], ["O", 0.3296, 0.9367, 0.5035], ["O", 0.6179, 0.155, 0.4579], ["O", 0.2569, 0.4088, 0.9001], ["O", 0.9814, 0.4505, 0.5969], ["Si", 0.2233, 0.972, 0.568], ["Si", 0.4125, 0.2455, 0.6563], ["O", 0.5939, 0.469, 0.4625], ["O", 0.9126, 0.4255, 0.3902], ["O", 0.5902, 0.2633, 0.9084], ["Si", 0.1819, 0.7037, 0.3397], ["Si", 0.2389, 0.3118, 0.8124], ["O", 0.5177, 0.4745, 0.859], ["Si", 0.3023, 0.8836, 0.2107], ["O", 0.7748, 0.1278, 0.9039], ["O", 0.5667, 0.0548, 0.8759], ["O", 0.6649, 0.6893, 0.4489], ["Si", 0.6491, 0.1385, 0.9392], ["Hf", 0.2032, 0.4168, 0.2255], ["O", 0.1681, 0.0964, 0.5268], ["O", 0.0978, 0.1307, 0.2399], ["Hf", 0.7544, 0.0101, 0.1626], ["Si", 0.8101, 0.7339, 0.0882], ["Si", 0.0358, 0.7949, 0.5109], ["Si", 0.651, 0.5682, 0.4016], ["O", 0.1844, 0.5772, 0.2973], ["Si", 0.7766, 0.5657, 0.1883], ["O", 0.6921, 0.8521, 0.8375], ["O", 0.3568, 0.3087, 0.7539], ["Si", 0.0371, 0.1195, 0.5097], ["Si", 0.6074, 0.7934, 0.5197], ["Si", 0.2171, 0.9023, 0.8039], ["O", 0.5317, 0.3139, 0.6207], ["Si", 0.3696, 0.8254, 0.4385], ["O", 0.9066, 0.0407, 0.1901], ["O", 0.7859, 0.0499, 0.5166], ["O", 0.9052, 0.2416, 0.2706], ["O", 0.255, 0.9703, 0.6968], ["O", 0.7032, 0.4253, 0.9836], ["O", 0.6574, 0.1103, 0.0679], ["O", 0.5129, 0.8241, 0.9578], ["O", 0.6234, 0.9171, 0.4663], ["O", 0.8899, 0.7394, 0.9882], ["O", 0.7187, 0.6303, 0.0779], ["O", 0.8487, 0.33, 0.8573], ["O", 0.8631, 0.6699, 0.2037], ["O", 0.8804, 0.5331, 0.9219], ["Si", 0.7599, 0.8142, 0.734], ["O", 0.2716, 0.0187, 0.186], ["O", 0.5616, 0.6847, 0.8042], ["Si", 0.1112, 0.448, 0.6357], ["O", 0.3667, 0.665, 0.9622], ["O", 0.7044, 0.021, 0.3067], ["O", 0.0202, 0.7199, 0.6223], ["O", 0.8376, 0.9114, 0.6898], ["O", 0.0031, 0.2533, 0.5131], ["O", 0.1221, 0.9804, 0.8547], ["O", 0.8297, 0.1809, 0.7067], ["O", 0.1321, 0.8803, 0.5397], ["O", 0.6375, 0.0767, 0.6803], ["O", 0.6868, 0.554, 0.2841], ["O", 0.6744, 0.7784, 0.6352], ["O", 0.1407, 0.3422, 0.7209], ["Si", 0.9091, 0.6611, 0.8833], ["Si", 0.5642, 0.8168, 0.8408], ["O", 0.0678, 0.7298, 0.4033], ["O", 0.3136, 0.8817, 0.8971], ["O", 0.4356, 0.1149, 0.6932], ["O", 0.4796, 0.7692, 0.5059], ["Si", 0.9754, 0.1202, 0.2718], ["O", 0.7551, 0.8567, 0.1067], ["Si", 0.1904, 0.1319, 0.1513], ["Si", 0.5376, 0.0364, 0.7474], ["Si", 0.7874, 0.4457, 0.888], ["Hf", 0.7065, 0.201, 0.5946], ["O", 0.2059, 0.1878, 0.8603], ["O", 0.3932, 0.8679, 0.3152], ["O", 0.832, 0.4406, 0.1879], ["O", 0.9827, 0.0461, 0.6063], ["Si", 0.8826, 0.9646, 0.5795], ["O", 0.1818, 0.4331, 0.53], ["O", 0.1994, 0.8069, 0.2461], ["Si", 0.5779, 0.3889, 0.9581], ["Si", 0.2916, 0.3783, 0.484], ["O", 0.0303, 0.6637, 0.8418]]}, "run_times": ["r²SCAN and HSE06 on the channel's crystal in our DFT code (8 atoms): 40 s on 16 vCPUs (AMD EPYC).", "melt, quench and vibrations of the glass with PET-MAD, 6 runs (114 atoms): 2,569 to 2,647 s each on 4 vCPUs (AMD EPYC).", "r²SCAN relaxation of the glass in our DFT code, 6 runs (114 atoms): 123 to 323 s each on 16 vCPUs (AMD EPYC, Intel Xeon).", "levels of the glass in our DFT code, once with HSE06 and twice with dielectric-dependent PBE0, 6 runs (114 atoms): 223 to 369 s each on 16 vCPUs (AMD EPYC, Intel Xeon).", "melt and quench of the insulator on the channel with PET-MAD, 10 runs (236 atoms): 541 to 1,343 s each on 16 vCPUs (AMD EPYC, Intel Xeon).", "r²SCAN relaxation of the stack in our DFT code, 10 runs (236 atoms): 123 to 351 s each on 16 vCPUs (AMD EPYC, Intel Xeon)."]}